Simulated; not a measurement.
{"formula": "LaVO4", "space_group": "I4_1/amd", "property": "point defect", "of": {"defect": "Si on V's site"}, "method": {"name": "r²SCAN supercell at one k-point, searched from several starting structures in PBEsol, relaxed in VASP, given its energies by single points in our DFT code, corrected for its size, and set against HSE06's band edges", "program": "VASP 6.6.1 for the supercells' structures, with our DFT code for their energies, our DFT code for the band edges and the permittivity, and pydefect 0.10.1 for the correction", "known_error": "Twenty-four acceptors' levels were 0.26 eV from measured ones on average, and mostly too deep, and localised holes were up to 0.8 eV too deep; formation energies were 0.5 eV off for Schottky and Frenkel pairs, nearly all in halides, and a like calculation of neutral oxygen vacancies was 0.8 eV off. All those tests but the oxygen vacancies' had VASP's energies for the supercells, and not our DFT code's. The cells weren't relaxed again in our DFT code, which would usually change the energies only slightly. A capture's relaxation and emission peak are more sensitive to that."}, "notes": ["Charges from +1 to −1 were calculated, in a supercell of 48 atoms whose images lie 9.9 Å apart. There, at one mean-value k-point, away from Γ, VASP relaxed six defect structures with PBEsol, and then, with r²SCAN, the best at each charge that the defect held. A relaxation stops, often at its first step in the second functional, once it is predicted to gain under 4 meV more in the first or 8 meV in the second, and that gain is counted. One that runs out of steps may have up to 50 meV left. The size correction (after Kumagai and Oba) uses a static permittivity of 10.5 to 14.9 by axis.", "Only the nearest neighbours are listed, so longer bonds may be left out. In such a compound of V, HSE06's gap may be too wide as well as too narrow, and the levels' depths err with it. The edges' error also passes into the formation energies of charged states, and of those with a shallow or localised carrier.", "The remaining notes are on the crystal's structure and ground state.", "In our tests on thirteen oxides of pentavalent V, the gap in r²SCAN was from 13% narrower than the measured one to 30% wider, and more often wider."], "caution": "Some of these results are doubtful; see the notes after them.", "values": {"host_band_gap_eV": 4.58, "stable_charges": [0, -1], "further_charges_may_be_stable": true, "transition_levels": [{"charges": "0/-1", "above_valence_band_eV": 1.59, "below_conduction_band_eV": 3.0, "kind": "hole localised at the defect"}], "formation_energy_with_fermi_level_at_valence_band_top_eV": {"0": 1.58, "-1": 3.17}, "formation_energy_with_fermi_level_in_mid_gap_eV": 0.87, "growth_for_these_energies": {"favours_the_defect": "most", "chemical_potentials_from_elements_at_0_K_eV": {"Si": -6.86, "V": -6.84}, "in_equilibrium_with": ["O₂ gas at 1000 K and 1 bar", "solid La₂Si₂O₇ from the Materials Project"]}, "unpaired_electrons": {"0": 1, "-1": 0}, "capture_of_a_carrier": {"charge_before": 0, "captures": "electron", "zero_phonon_line_eV": 3.0, "relaxation_energy_eV": 1.19, "mean_phonon_energy_meV": 59, "huang_rhys_factor": 20.2, "classical_barrier_to_nonradiative_capture_eV": 0.68, "emission_peak_if_radiative_eV": 1.81, "emission_width_at_300_K_eV": 0.69}}, "structure": {"origin_choice": 2, "cell": {"a": 7.468, "c": 6.543}, "sites": [["La", "4a", 0, 0.75, 0.125], ["V", "4b", 0, 0.25, 0.375], ["O", "16h", 0, 0.0731, 0.2088]], "relaxed_in": "r²SCAN", "starting_structure": "a calculated one from the Materials Project"}, "ground_state": {"method": "r²SCAN", "program": "our DFT code", "energy_above_hull_meV_per_atom": 0, "magnetic_order": "none"}, "notes_on_the_results": {"notes": ["Aligned by the mean electrostatic potential, HSE06's valence-band top lies 0.67 eV below r²SCAN's, and its conduction-band bottom 0.49 eV above r²SCAN's, whose gap is 3.42 eV with the supercell's settings. Unless it is said below, a deep level stays put while those edges move, so its depth changes by that edge's shift.", "The formation energies and levels are from single points in our DFT code with r²SCAN, at the same k-point, on the structures that VASP relaxed: the perfect cell's and the defect's at charges of +1, 0 and −1, and also as the trapped hole distorts it. The elements' energies are our DFT code's too, as the chemical potentials are. The structures, the spins, the orbitals that decide which states count and the relaxation that follows a capture are VASP's. So are r²SCAN's own gap and band edges above, and the energy by which the perfect crystal traps a carrier, which therefore compares only roughly with the energies here.", "At the level (0/−1) the hole is localised on a single O (one with 2 La and 1 Si neighbours). Its energy is taken from the orbital that it empties, in the distorted cell with that orbital filled, since r²SCAN would spread it out, and moves with the valence-band top from r²SCAN to HSE06. It isn't known whether the defect can turn positive, since no starting structure put a second hole into the first one's distortion.", "At a charge of −1, it has 4 O at 1.65 Å, where V had 4 O at 1.71 Å. At a charge of 0 the defect has the localised hole. 72% of its orbital is on one O, with 18% in all on two more O nearby. The first O's bond to Si, of 1.65 Å, lengthens by 0.03 Å, and its 2 bonds to La, of 2.42 to 2.51 Å, lengthen by 0.24 Å. The O moves 0.20 Å relative to those neighbours.", "At a charge of 0 the defect can capture an electron from the conduction-band bottom, which frees 3.00 eV. The atoms then move, by 2.9 amu^½ Å in mass-weighted distance, and give 1.19 eV to phonons, so the emission peaks at 1.81 eV. Of that relaxation, 0.50 eV is the correction for the cell's size, mostly for the ions' polarisation beyond it. The motion and its forces are only those within the cell. By the forces that set off that motion, the phonons' mean energy is 59 meV, and so the Huang–Rhys factor is 20. That makes the band 0.62 eV wide at half its height in the cold, and 0.69 eV at 300 K. The two states' parabolas cross 0.68 eV up, which is the classical barrier to capture without light. Any error in HSE06's gap passes into these energies. Stiff modes rule the phonons' mean energy, so the Huang–Rhys factor is a lower bound. The electron is taken from its band's edge, though by this method it first traps itself in this crystal, by 0.42 eV, which would lower the zero-phonon line by as much. In our tests in GaN, this method's emission peaks were 0.15 to 0.9 eV too low.", "These further numbers aren't settled. A state at a charge of +1 isn't counted, since this method can't put a further, loosely held hole on the same footing as the trapped first one. If it is counted, then by r²SCAN's own states, at +1, 0 and −1, without the trapped one, (+1/0) lies 0.28 eV above the valence-band top.", "By this method a hole also traps itself in the perfect crystal, by 0.40 eV, so no more than the rest of its depth binds it to the defect.", "O₂ is taken as no richer than at 1000 K and 1 bar, and all else is at 0 K. With the Fermi level less than 1.42 eV below the conduction-band bottom its energy is below zero, so it would form until it had pushed the Fermi level back."]}, "run_times": {"this_property": ["Our DFT code, r²SCAN single point, 6 runs: from 4 s (12 atoms, 45 k-points) to 70 s (48 atoms, 1 k-point) on 4 vCPUs, summing to 3.5 min.", "Our DFT code, HSE06 single point with band energies (12 atoms, 3×3×3 k-mesh, bands at 1 k-point): 13 s on 16 vCPUs (AMD EPYC).", "Our DFT code, r²SCAN single point with band energies, 2 runs (12 atoms, 5×5×5 k-mesh): 5 s (bands at 4 k-points) and 13 s (bands at 14 k-points) on 4 vCPUs.", "Our DFT code, r²SCAN DFPT Γ-point phonons, permittivity and Born charges with their ground state (12 atoms, 45 k-points, 45-point k-mesh for the density and further k-points of its own for the field's response): 10 s on 16 vCPUs (AMD EPYC).", "pydefect, finite-size charge corrections, 14 runs: 2 to 3 s each on 4 vCPUs (AMD EPYC), summing to 33 s.", "Its runs, timed or not, include those on the perfect crystal, and any on an element, but not those behind its hull of competing phases."]}}